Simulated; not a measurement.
{"property": "hyperfine couplings of a paramagnetic defect, as ESR and ENDOR would see them", "host": "α-Al₂O₃", "formula": "Al2O3", "defect": "Ca on a site of Al next to F on a site of O", "symbol": "Ca_Al–F_O", "charge": 2, "spin_S": "1", "method": "Every coupling is calculated by DFT, and not measured, in the plane-wave PAW program VASP 6.6.1 (a patched build), with the tensors as in Szász, Hornos, Marsman and Gali (Phys. Rev. B 88, 075202). Each is under its method's name: the screened hybrid HSE06; DD-PBE0, an unscreened hybrid with a share of 1/ε∞ = 0.322 of exact exchange (with ε∞ from r²SCAN in our DFT code); the meta-GGA r²SCAN; or the GGA PBEsol. With less exact exchange a trapped carrier tends to spread further. The cell has 190 sites, on r²SCAN's lattice from our DFT code, with the Γ point alone, a cutoff of 400 eV and the PAW files Al_GW, Ca_sv_GW, F and O. The starting structure and the spin came from an earlier search over sites, shapes and spins, in r²SCAN and HSE06 in our DFT code. HSE06 relaxed it at that spin, aiming at forces under 0.05 eV/Å. Each method was then made self-consistent at that one structure and spin, from HSE06's orbitals. The contact term includes VASP's perturbative term for the core's polarisation at F and O, which VASP finds with a GGA's potential in every method. It leaves out the frozen core's polarisation at Al and Ca. No zero-field splitting is given, since this method can't give one for spins on heavier atoms or on separate anions. The calculation is scalar-relativistic, with no spin–orbit coupling, and so has no g shift and no orbital term. It has no vibrations either. Nuclear spins, moments and abundances are from EasySpin's table, after Stone (IAEA INDC(NDS)-0658 and 0650).", "lab_check": "For nuclei other than transition-metal guests' own, the method passed its check against 73 measured couplings of 45 centres: HSE06's median error in a coupling's size was 7%, with 65 within 30%. DD-PBE0's was 7%, r²SCAN's 10% and PBEsol's 19%. HSE06's median error in 16 measured quadrupole couplings' sizes was 8%, and 58 of 71 centres had the point group of their source's model. Signs weren't checked, and many of the measured values were read from abstracts or from others' tables. Another 8 measured centres have no finished calculation.", "known_error": "In tests in HSE06 on a few centres, the largest coupling of the atom with the most spin changed by up to 7% in a cell twice as large (5 centres, in SiC, AlN, Si₃N₄ and HfO₂), by up to 3% with a higher cutoff and finer grids (9 centres), and by under 1% when relaxed further (10). In the first two of those tests, weaker couplings changed by up to 11% and 6%. All of those were at the Γ point. For five more centres in smaller cells of InGaZnO₄, In₂O₃ and ZnO, three of them at a mean-value point, the higher cutoff and finer grids changed none by over 4%. In narrower gaps the spin reaches further, and the errors are larger: for Se⁺ in Si, in PBEsol, 512 sites on a mesh changed the nearest Si's coupling by about 20%, and a weaker one by over a factor of two. Each PAW file was tested on a few small radicals or free ions, against all-electron X2C in PySCF in the same functional, with the coupling's operator by our own code. Each isotope below has VASP's error in a for the worst test with s-like spin, and for the worst with pure p or d spin, whose a comes from polarisation alone, where there was such a test. Those errors are percentages of the all-electron HSE06 value, and a positive one lies on the side away from zero. With p or d spin, much of r²SCAN's and PBEsol's difference from HSE06 in a is this error in the core's treatment, so b and the atoms' spins compare the functionals more fairly. The field gradients weren't tested in that way. Quadrupole couplings of B, Zn, Ga, Ge and In may be somewhat off. Searching 61 defects again, with three times the random moves, found a lower state at 7 of their 183 stable charges (4%).", "definitions": "Couplings are for H = S·A·I, with the state's whole spin S, and include the sign of the isotope's magnetic moment. The isotropic part a is the contact term. The axial part b is half of the dipolar principal value of largest size, so an axial tensor has a + 2b along its axis and a − b across it. At g = 2, 28.0 MHz splits a line by 1 mT. Vzz is the electric field gradient's principal value of largest size, and η is |Vxx − Vyy|/|Vzz|. In the methods other than HSE06, b and Vzz are from the principal values whose axes lie nearest to HSE06's. An atom's spin is the net spin, in electrons, of all the space that is nearer to it than to any other atom, so a vacancy's is shared among its neighbours. The parts by angular momentum are those within its PAW sphere, which misses much of a diffuse orbital and can take in some of a neighbour's. Places are in Å from the defect's middle. They and the axes are in the Cartesian frame of the primitive cell below. A small v is a vacancy.", "notes": ["The quadrupole coupling of Al may be somewhat too small, through its PAW file."], "structure_in_HSE06": {"in_words": "One F lies on a 4-fold site of O, with 3 Al at 1.84 to 2.16 Å, 1 Ca at 2.10 Å and 1 O at 2.37 Å. One Ca lies on a 6-fold site of Al, with 1 F at 2.10 Å and 5 O at 2.14 to 2.28 Å. Those two atoms are 2.10 Å apart.", "atoms_as_element_x_y_z_spin": ["F -0.50 -0.87 0.31 0.00", "Ca 0.50 0.87 -0.31 0.03", "Al 0.52 -2.12 1.19 0.00", "Al -2.00 -0.63 1.63 0.00", "O -0.43 2.70 0.30 0.43", "O 2.54 0.59 0.31 0.43", "Al -2.03 -0.59 -1.19 0.00", "O 1.20 2.13 -1.99 0.00", "O 1.24 -0.51 -1.96 0.01", "O -1.07 0.75 -1.96 0.01", "O -2.67 -1.83 0.25 0.00", "O -1.00 -1.98 2.43 0.00", "O -2.58 0.66 0.23 0.00", "O -0.30 4.82 0.16 0.48", "O 4.33 -0.57 0.17 0.48"]}, "spin_on_all_atoms_by_element": {"HSE06": {"Al": -0.03, "Ca": 0.03, "F": 0.0, "O": 2.0}, "DD-PBE0": {"Al": -0.03, "Ca": 0.03, "F": 0.0, "O": 2.01}, "r²SCAN": {"Al": -0.03, "Ca": 0.03, "F": 0.0, "O": 2.0}, "PBEsol": {"Al": -0.01, "Ca": 0.03, "F": 0.0, "O": 1.98}}, "isotopes": {"⁴³Ca": {"I": "7/2", "γ/2π_MHz/T": -2.869, "Q_barn": -0.0408, "natural_abundance_percent": 0.135, "tests_on_radicals": {"with s-like spin": {"all_electron_a_in_HSE06_MHz": -299, "VASP's_error_percent": {"HSE06": 2, "r²SCAN": 3, "PBEsol": 3}}, "VASP's_error_in_b_in_HSE06_percent": -3}}, "¹⁹F": {"I": "1/2", "γ/2π_MHz/T": 40.078, "natural_abundance_percent": 100.0, "tests_on_radicals": {"with s-like spin": {"all_electron_a_in_HSE06_MHz": 999, "VASP's_error_percent": {"HSE06": -1, "r²SCAN": 7, "PBEsol": 0}}, "with pure p spin": {"all_electron_a_in_HSE06_MHz": 153, "VASP's_error_percent": {"HSE06": 32, "r²SCAN": 205, "PBEsol": 59}}, "VASP's_error_in_b_in_HSE06_percent": 1}}, "¹⁷O": {"I": "5/2", "γ/2π_MHz/T": -5.774, "Q_barn": -0.0256, "natural_abundance_percent": 0.038, "tests_on_radicals": {"with s-like spin": {"all_electron_a_in_HSE06_MHz": -275, "VASP's_error_percent": {"HSE06": 3, "r²SCAN": 15, "PBEsol": 6}}, "with pure p spin": {"all_electron_a_in_HSE06_MHz": -58.8, "VASP's_error_percent": {"HSE06": 5, "r²SCAN": 69, "PBEsol": 19}}, "VASP's_error_in_b_in_HSE06_percent": 2}}, "²⁷Al": {"I": "5/2", "γ/2π_MHz/T": 11.103, "Q_barn": 0.1466, "natural_abundance_percent": 100.0, "tests_on_radicals": {"with s-like spin": {"all_electron_a_in_HSE06_MHz": 640, "VASP's_error_percent": {"HSE06": -1, "r²SCAN": -5, "PBEsol": 0}}, "with pure p spin": {"all_electron_a_in_HSE06_MHz": -118, "VASP's_error_percent": {"HSE06": 4, "r²SCAN": 11, "PBEsol": -4}}, "VASP's_error_in_b_in_HSE06_percent": 0}}}, "about_the_shells": "No symmetry was imposed on the runs. The approximate point group has those of the crystal's operations that keep the nearby atoms within 0.07 Å (0.2 Å in a flexible network, if its bonds match), and the main spins and their couplings within 15%, in HSE06 or on a mesh if one was run. Spins and tensors are averaged over it, since the supercell and its k-point often have less symmetry than the defect. Where they split like nuclei by more than that, the group found is too low. A shell is the nuclei of one element that lie about as far from the defect's middle and whose principal values match within about 5% of the largest, by symmetry or by chance. Its values are their mean, and its place, neighbours and axis are those of one of them. Only the defect's own atoms, those with the most spin and the most strongly coupled are given, and none that lies nearly as close to the defect's image in the next cell. The values are for one frozen structure, whose spin can be gathered on fewer atoms than ESR finds. A real centre that hops or tunnels between like distortions shows their average, and one on another of the host's sites may differ.", "approximate_point_group": "C1", "shells": [{"nucleus": "⁴³Ca", "count": 1, "role": "the defect's own", "place_Å": "0.50 0.87 -0.31", "from_the_nearest_atom_with_the_most_spin_Å": 4.06, "neighbours": "1 F at 2.10 Å and 5 O at 2.14 to 2.28 Å", "spin_on_each_atom": {"HSE06": 0.027, "DD-PBE0": 0.026, "r²SCAN": 0.026, "PBEsol": 0.027}, "spin_in_its_sphere_in_HSE06": {"s": 0.007, "p": 0.011, "d": 0.014}, "isotropic_a_MHz": {"HSE06": -12.3, "DD-PBE0": -12.9, "r²SCAN": -11.0, "PBEsol": -8.09}, "axial_b_MHz": {"HSE06": 1.64, "DD-PBE0": 1.6, "r²SCAN": 1.75, "PBEsol": 1.81}, "principal_values_in_HSE06_MHz": [-15.6, -12.4, -9.04], "quadrupole_coupling_eQVzz/h_MHz": {"HSE06": 1.87, "DD-PBE0": 1.88, "r²SCAN": 1.89, "PBEsol": 1.75}, "η_in_HSE06": 0.9}, {"nucleus": "¹⁹F", "count": 1, "role": "the defect's own", "place_Å": "-0.50 -0.87 0.31", "from_the_nearest_atom_with_the_most_spin_Å": 5.7, "neighbours": "2 Al at 1.84 to 2.01 Å and 1 Ca at 2.10 Å", "spin_on_each_atom": {"HSE06": 0.0, "DD-PBE0": 0.0, "r²SCAN": 0.0, "PBEsol": 0.0}, "isotropic_a_MHz": {"HSE06": -0.65, "DD-PBE0": -0.62, "r²SCAN": -0.84, "PBEsol": -0.71}, "core's_part_of_a_in_HSE06_MHz": 0.06, "axial_b_MHz": {"HSE06": 0.6, "DD-PBE0": 0.61, "r²SCAN": 0.55, "PBEsol": 0.53}, "principal_values_in_HSE06_MHz": [-1.77, -0.73, 0.54]}, {"nucleus": "¹⁷O", "count": 1, "role": "the one with the most spin in HSE06", "place_Å": "-0.30 4.82 0.16", "neighbours": "4 Al at 1.88 to 2.15 Å and 1 O at 2.13 Å", "spin_on_each_atom": {"HSE06": 0.483, "DD-PBE0": 0.499, "r²SCAN": 0.435, "PBEsol": 0.385}, "spin_in_its_sphere_in_HSE06": {"s": 0.011, "p": 0.414}, "isotropic_a_MHz": {"HSE06": -29.1, "DD-PBE0": -32.3, "r²SCAN": -38.0, "PBEsol": -17.0}, "core's_part_of_a_in_HSE06_MHz": 33.5, "axial_b_MHz": {"HSE06": -39.8, "DD-PBE0": -41.2, "r²SCAN": -36.0, "PBEsol": -30.9}, "principal_values_in_HSE06_MHz": [-109, 10.7, 10.6], "axis_of_b_in_HSE06": "0.10 0.94 -0.33", "quadrupole_coupling_eQVzz/h_MHz": {"HSE06": -8.35, "DD-PBE0": -8.75, "r²SCAN": -7.22, "PBEsol": -5.97}, "η_in_HSE06": 0.39}, {"nucleus": "¹⁷O", "count": 1, "place_Å": "4.33 -0.57 0.17", "from_the_nearest_atom_with_the_most_spin_Å": 7.11, "neighbours": "4 Al at 1.88 to 2.13 Å and 1 O at 2.14 Å", "spin_on_each_atom": {"HSE06": 0.481, "DD-PBE0": 0.498, "r²SCAN": 0.432, "PBEsol": 0.382}, "spin_in_its_sphere_in_HSE06": {"s": 0.01, "p": 0.412}, "isotropic_a_MHz": {"HSE06": -28.6, "DD-PBE0": -31.7, "r²SCAN": -37.5, "PBEsol": -16.7}, "core's_part_of_a_in_HSE06_MHz": 33.3, "axial_b_MHz": {"HSE06": -39.6, "DD-PBE0": -41.1, "r²SCAN": -35.8, "PBEsol": -30.7}, "principal_values_in_HSE06_MHz": [-108, 11.1, 11.0], "axis_of_b_in_HSE06": "0.77 -0.55 -0.32", "quadrupole_coupling_eQVzz/h_MHz": {"HSE06": -8.4, "DD-PBE0": -8.8, "r²SCAN": -7.26, "PBEsol": -6.01}, "η_in_HSE06": 0.41}, {"nucleus": "¹⁷O", "count": 2, "place_Å": "-0.43 2.70 0.30", "from_the_nearest_atom_with_the_most_spin_Å": 2.13, "neighbours": "3 Al at 1.86 to 1.96 Å, 1 O at 2.13 Å and 1 Ca at 2.14 Å", "spin_on_each_atom": {"HSE06": 0.433, "DD-PBE0": 0.44, "r²SCAN": 0.406, "PBEsol": 0.366}, "spin_in_its_sphere_in_HSE06": {"s": 0.011, "p": 0.373}, "isotropic_a_MHz": {"HSE06": -33.4, "DD-PBE0": -36.4, "r²SCAN": -40.3, "PBEsol": -21.5}, "core's_part_of_a_in_HSE06_MHz": 30.2, "axial_b_MHz": {"HSE06": -36.2, "DD-PBE0": -36.9, "r²SCAN": -33.9, "PBEsol": -29.5}, "principal_values_in_HSE06_MHz": [-106, 2.89, 2.69], "axis_of_b_in_HSE06": "-0.18 0.98 -0.03", "quadrupole_coupling_eQVzz/h_MHz": {"HSE06": -6.84, "DD-PBE0": -7.08, "r²SCAN": -6.03, "PBEsol": -4.94}, "η_in_HSE06": 0.26}, {"nucleus": "²⁷Al", "count": 1, "place_Å": "2.84 -0.63 1.69", "from_the_nearest_atom_with_the_most_spin_Å": 6.47, "neighbours": "6 O at 1.80 to 2.13 Å", "spin_on_each_atom": {"HSE06": -0.006, "DD-PBE0": -0.008, "r²SCAN": -0.005, "PBEsol": -0.002}, "spin_in_its_sphere_in_HSE06": {"s": -0.003, "p": -0.004, "d": -0.001}, "isotropic_a_MHz": {"HSE06": -12.4, "DD-PBE0": -13.8, "r²SCAN": -9.43, "PBEsol": -7.28}, "axial_b_MHz": {"HSE06": 0.3, "DD-PBE0": 0.35, "r²SCAN": 0.18, "PBEsol": 0.1}, "principal_values_in_HSE06_MHz": [-12.9, -12.5, -11.8], "axis_of_b_in_HSE06": "-0.64 0.70 -0.33", "quadrupole_coupling_eQVzz/h_MHz": {"HSE06": -6.69, "DD-PBE0": -6.69, "r²SCAN": -6.61, "PBEsol": -6.76}, "η_in_HSE06": 0.83}, {"nucleus": "²⁷Al", "count": 1, "place_Å": "0.50 3.54 1.68", "from_the_nearest_atom_with_the_most_spin_Å": 2.15, "neighbours": "6 O at 1.80 to 2.15 Å", "spin_on_each_atom": {"HSE06": -0.006, "DD-PBE0": -0.008, "r²SCAN": -0.005, "PBEsol": -0.002}, "spin_in_its_sphere_in_HSE06": {"s": -0.003, "p": -0.004, "d": -0.001}, "isotropic_a_MHz": {"HSE06": -12.3, "DD-PBE0": -13.7, "r²SCAN": -9.36, "PBEsol": -7.08}, "axial_b_MHz": {"HSE06": 0.28, "DD-PBE0": 0.33, "r²SCAN": 0.17, "PBEsol": 0.07}, "principal_values_in_HSE06_MHz": [-12.7, -12.4, -11.7], "axis_of_b_in_HSE06": "0.08 0.93 0.37", "quadrupole_coupling_eQVzz/h_MHz": {"HSE06": -7.01, "DD-PBE0": -7.01, "r²SCAN": -6.91, "PBEsol": -7.04}, "η_in_HSE06": 0.77}, {"nucleus": "²⁷Al", "count": 1, "place_Å": "2.86 -0.63 -1.18", "from_the_nearest_atom_with_the_most_spin_Å": 6.44, "neighbours": "6 O at 1.80 to 2.04 Å", "spin_on_each_atom": {"HSE06": -0.007, "DD-PBE0": -0.008, "r²SCAN": -0.006, "PBEsol": -0.005}, "spin_in_its_sphere_in_HSE06": {"s": -0.002, "p": -0.003, "d": -0.002}, "isotropic_a_MHz": {"HSE06": -7.75, "DD-PBE0": -8.36, "r²SCAN": -6.78, "PBEsol": -6.41}, "axial_b_MHz": {"HSE06": -0.33, "DD-PBE0": -0.31, "r²SCAN": -0.32, "PBEsol": -0.35}, "principal_values_in_HSE06_MHz": [-8.42, -7.61, -7.23], "axis_of_b_in_HSE06": "0.39 0.75 -0.54", "quadrupole_coupling_eQVzz/h_MHz": {"HSE06": 5.47, "DD-PBE0": 5.51, "r²SCAN": 5.24, "PBEsol": 5.27}, "η_in_HSE06": 0.32}], "agreement_between_methods": {"about": "Each is against HSE06. The overlap is 1 − Σ|s − s′|/Σ(|s| + |s′|) over all atoms, and is 1 where their spins are the same. The counts and the mean are over the shells above that have a principal value of 5 MHz or more in HSE06, and the mean is of the changes' sizes, in the principal value whose axis lies nearest to that of HSE06's largest.", "DD-PBE0": {"overlap_of_the_atoms'_spins": 0.98, "shells_with_the_same_sign_of_a": "7 of 7", "same_strongest_shell": true, "mean_change_in_the_largest_principal_value_percent": 7}, "r²SCAN": {"overlap_of_the_atoms'_spins": 0.93, "shells_with_the_same_sign_of_a": "7 of 7", "same_strongest_shell": true, "mean_change_in_the_largest_principal_value_percent": 10}, "PBEsol": {"overlap_of_the_atoms'_spins": 0.84, "shells_with_the_same_sign_of_a": "7 of 7", "same_strongest_shell": false, "mean_change_in_the_largest_principal_value_percent": 28}}, "host_crystal": {"space_group": "R-3c", "primitive_cell_Å": ["-4.7596 0.0000 0.0000", "2.3798 -4.1219 0.0000", "-2.3798 1.3740 4.3321"], "supercell_matrix": [[-2, -3, -1], [0, 2, -1], [3, 0, -1]], "nearest_image_Å": 12.7}, "run_times": ["a rough start in PBEsol or PBEsol+U, an HSE06 relaxation, and the couplings in HSE06 and then in the three other methods, in VASP (190 atoms): 4,033 s on 16 vCPUs (AMD EPYC)."]}